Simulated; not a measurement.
{"formula": "La5NiFe4O15", "space_group": "C2/m", "property": "Bader charges", "method": {"name": "r²SCAN+U (U = 2.4 eV on Ni and 2.5 eV on Fe), with Bader's analysis of the density", "program": "our DFT code", "known_error": "In our tests on over 100 crystals, our DFT code's and VASP's mean charges of an element differed by 0.01 e in the median, and by about 0.3 e at most, in perchlorates, where our DFT code's match a calculation with all the electrons."}, "notes": ["Sites are numbered by element in the order of the structure's list, and are given only where an element's atoms differ by 0.05 e or more.", "A Bader charge is not an oxidation state: in a salt it's usually smaller, and in an alloy it also counts how the atoms share the space.", "Our own script averages the atoms' charges, and gives any maximum of the density on a bond between two like atoms of a non-metal or metalloid to those atoms.", "Electrons between the atoms, as in an electride, count as an atom's unless the density has a maximum there.", "The remaining notes are on the crystal's structure and ground state.", "r²SCAN+U can choose the wrong magnetic order, or give one to a crystal that really has none."], "caution": "The crystal's structure or ground state is in some doubt; see the notes after the results.", "values": {"mean_charges_e": {"La": 2.15, "Ni": 1.36, "Fe": 1.9, "O": -1.31}, "charges_of_unlike_sites_e": {"Fe1": 1.95, "Fe2": 1.89, "Fe3": 1.89, "Fe4": 1.89, "Fe5": 1.88, "O1": -1.34, "O2": -1.22, "O3": -1.34, "O4": -1.34, "O5": -1.3, "O6": -1.35, "O7": -1.23, "O8": -1.35, "O9": -1.31, "O10": -1.35}, "mean_basin_volumes_Å3": {"La": 17.5, "Ni": 7.8, "Fe": 7.1, "O": 11.8}}, "structure": {"cell": {"a": 9.605, "b": 5.512, "c": 22.9, "beta": 97.54}, "sites": [["La", "4i", 0.0459, 0, 0.1473], ["La", "4i", 0.153, 0, 0.4517], ["La", "4i", 0.2485, 0, 0.7517], ["La", "4i", 0.3527, 0, 0.0522], ["La", "4i", 0.4471, 0, 0.3473], ["Ni", "4i", 0.2982, 0, 0.9012], ["Fe", "2a", 0, 0, 0], ["Fe", "2d", 0, 0.5, 0.5], ["Fe", "4i", 0.1001, 0, 0.2992], ["Fe", "4i", 0.2001, 0, 0.601], ["Fe", "4i", 0.3989, 0, 0.1984], ["O", "4i", 0.0159, 0, 0.634], ["O", "4i", 0.1733, 0, 0.9668], ["O", "4i", 0.2164, 0, 0.2321], ["O", "4i", 0.3831, 0, 0.567], ["O", "4i", 0.42, 0, 0.837], ["O", "8j", 0.0267, 0.2501, 0.7426], ["O", "8j", 0.0746, 0.2456, 0.0553], ["O", "8j", 0.1272, 0.2498, 0.5413], ["O", "8j", 0.1736, 0.2493, 0.8606], ["O", "8j", 0.2276, 0.2508, 0.3395]], "relaxed_in": "r²SCAN+U (U = 2.4 eV on Ni and 2.5 eV on Fe)", "starting_structure": "a calculated one from the Materials Project"}, "ground_state": {"method": "r²SCAN+U", "program": "our DFT code", "energy_above_hull_meV_per_atom": 10, "magnetic_order": "ferrimagnetic", "kind_of_order_is_decided_in_this_method": false}, "notes_on_the_results": {"notes": ["The remaining notes are on the crystal's structure and ground state.", "The magnetic order is undecided, since the lowest states are too close to rank with confidence.", "The crystal comes out as a metal with its U, which suits insulators: a U favours moments, and an order of charges or orbitals that would open a gap can be missed."]}, "run_times": {"this_property": ["Our DFT code, r²SCAN+U single point with Bader charges (50 atoms, 162 k-points, spin-polarised): 10 min on 16 vCPUs (Intel Xeon)."]}}